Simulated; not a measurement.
{"formula": "Y3Ni7Pd2", "space_group": "R-3m", "property": "electric field gradients and quadrupole couplings", "method": {"name": "r²SCAN", "program": "our DFT code", "known_error": "In our tests on 74 crystals, none a known magnet or with a U, 83 quadrupole couplings lay typically 10% from the measured ones, but small ones can be far off, and in four salts with nearly degenerate d orbitals Fe's Mössbauer splittings were mostly 1.6 to 3 times too large."}, "notes": ["The gradients are for atoms at rest. Vzz is the tensor's principal value of largest size. A coupling is the size of eQVzz/h, for the isotope's tabulated quadrupole moment Q (Stone, IAEA, INDC(NDS)-0833, 2021). A site's number counts its element's sites in the structure's order.", "The gradient at Pd is what is left of large parts that cancel. In our repeats of gradients over 0.3 × 10²¹ V/m² that passed our other checks, our DFT code's and VASP's sizes differed by over a quarter at 3 of 36 sites of Pd and 12 of 55 of Pt.", "The gradients are those of the magnetic state, whose order, uneven filling of the orbitals or slight distortion can give a site a gradient or an asymmetry that the structure's symmetry forbids. Where it makes a site's atoms differ, the largest is given. An NQR line leaves out the hyperfine field of that order, which would split it."], "caution": "Some of these results are doubtful; see the notes after them.", "structure": {"cell": {"a": 5, "c": 24.905}, "sites": [["Y", "3a", 0, 0, 0], ["Y", "6c", 0, 0, 0.1393], ["Ni", "3b", 0, 0, 0.5], ["Ni", "18h", 0.1658, 0.8342, 0.2467], ["Pd", "6c", 0, 0, 0.3331]], "relaxed_in": "r²SCAN", "starting_structure": "a calculated one from the Alexandria database"}, "values": {"sites": {"Y1": {"Vzz_1e21_V_per_m2": 9.62, "asymmetry": 0.0}, "Y2": {"Vzz_1e21_V_per_m2": 0.45, "asymmetry": 0.0}, "Ni1": {"Vzz_1e21_V_per_m2": -1.68, "asymmetry": 0.0, "Vzz_axis": "along c", "isotope": "61Ni", "quadrupole_coupling_size_MHz": 6.58, "highest_NQR_line_MHz": 3.29}, "Ni2": {"Vzz_1e21_V_per_m2": -2.81, "asymmetry": 0.84, "Vzz_axis": "at right angles to c", "isotope": "61Ni", "quadrupole_coupling_size_MHz": 11.0, "highest_NQR_line_MHz": 6.11}, "Pd": {"Vzz_1e21_V_per_m2": -6.0, "asymmetry": 0.0, "isotope": "105Pd", "quadrupole_coupling_size_MHz": 95.8, "highest_NQR_line_MHz": 28.7}}}, "ground_state": {"method": "r²SCAN", "program": "our DFT code", "energy_above_hull_meV_per_atom": 57, "magnetic_order": "ferromagnetic", "kind_of_order_is_decided_in_this_method": false}, "notes_on_the_results": {"notes": ["By Löwdin's projections, Ni1's d orbitals hold 8.84 electrons, and dxy + dx²−y² − (dxz + dyz)/2 − dz² is +0.13, with z along the axis of Vzz; Ni2's d orbitals hold 8.86 electrons, and dxy + dx²−y² − (dxz + dyz)/2 − dz² is +0.07, with z along the axis of Vzz. These counts move charge from anions to cations, so they compare only between sites with like neighbours, and to about 0.03 electron. A positive imbalance makes Vzz more positive, but uneven p orbitals, which aren't counted, often outweigh it.", "The gradient at Ni1 and Ni2 is less sure than the known error says. In our repeats of gradients over 0.3 × 10²¹ V/m² that passed our other checks, our DFT code's and VASP's sizes differed by over a quarter at 17 of 48 sites of Ni and 12 of 44 of Ir, against 4% of all others.", "At Y1, Y2 and Pd, a coarser mesh of k-points may change the gradient by up to a quarter, or by 0.04 × 10²¹ V/m² where it is small.", "Where the asymmetry is near 1, Vzz's sign and axis say little.", "The remaining notes are on the crystal's structure and ground state.", "The magnetic order is undecided, since the lowest states are too close to rank with confidence. DFT often gives a metal weak moments that the real one lacks, so this one's may not be real."]}, "run_times": {"this_property": ["Our DFT code, r²SCAN single point with electric field gradients, 2 runs (12 atoms, spin-polarised): 24 s (500 k-points) and 78 s (1,323 k-points) on 16 vCPUs (AMD EPYC).", "Our DFT code, r²SCAN single point (12 atoms, 512 k-points, spin-polarised): 55 s on 16 vCPUs (AMD EPYC).", "Together these used 42 vCPU-minutes."]}}